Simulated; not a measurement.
{"formula": "Na2TlOsBr8", "space_group": "P2/m", "property": "Bader charges", "method": {"name": "r²SCAN+rVV10, with Bader's analysis of the density", "program": "our DFT code", "known_error": "In our tests on over 100 crystals, our DFT code's and VASP's mean charges of an element differed by 0.01 e in the median, and by about 0.3 e at most, in perchlorates, where our DFT code's match a calculation with all the electrons."}, "notes": ["Sites are numbered by element in the order of the structure's list, and are given only where an element's atoms differ by 0.05 e or more.", "A Bader charge is not an oxidation state: in a salt it's usually smaller, and in an alloy it also counts how the atoms share the space.", "Our own script averages the atoms' charges, and gives any maximum of the density on a bond between two like atoms of a non-metal or metalloid to those atoms.", "The values leave out spin–orbit coupling.", "The remaining notes are on the crystal's structure and ground state.", "Without a U, the gap in r²SCAN+rVV10 of a compound with moments on an open d shell can be several times too narrow.", "The magnetic orders were compared without spin–orbit coupling, which is strong on Os, and can change which is lowest.", "r²SCAN+rVV10 can choose the wrong magnetic order, or give one to a crystal that really has none."], "structure": {"cell": {"a": 6.01, "b": 8.152, "c": 7.005, "beta": 92.14}, "sites": [["Na", "2i", 0, 0.2457, 0], ["Tl", "1c", 0, 0, 0.5], ["Os", "1f", 0, 0.5, 0.5], ["Br", "2m", 0.2754, 0, 0.1864], ["Br", "2n", 0.2369, 0.5, 0.2126], ["Br", "4o", 0.2422, 0.2808, 0.6462]], "relaxed_in": "r²SCAN+rVV10", "starting_structure": "a calculated one from the Alexandria database"}, "values": {"mean_charges_e": {"Na": 0.86, "Tl": 1.01, "Os": 1.01, "Br": -0.47}, "charges_of_unlike_sites_e": {"Br1": -0.6, "Br2": -0.51, "Br3": -0.38}, "mean_basin_volumes_Å3": {"Na": 9.3, "Tl": 22.2, "Os": 16.0, "Br": 35.5}}, "ground_state": {"method": "r²SCAN+rVV10", "program": "our DFT code", "energy_above_hull_meV_per_atom": 48, "magnetic_order": "antiferromagnetic"}, "run_times": {"this_property": ["Our DFT code, r²SCAN+rVV10 single point with Bader charges (24 atoms, 60 k-points, spin-polarised): 71 s on 16 vCPUs (Intel Xeon)."]}}